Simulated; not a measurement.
{"formula": "Hf3ZrO8", "space_group": "I-42m", "property": "point defect", "of": {"defect": "Al on Zr's site"}, "method": {"name": "DD-RSH-CAM supercell at one k-point, with the atoms relaxed from where r²SCAN left them after a search in PBEsol, and corrected for its size, with r²SCAN's changes of energy in a larger supercell of 144 atoms", "program": "VASP 6.6.1, with our DFT code for the band gap and the permittivities, and pydefect 0.10.1 for the correction", "known_error": "Four deep acceptors' levels were 0.4 to 1.2 eV deeper than measured; those tests had no larger supercell and no relaxation in the hybrid."}, "notes": ["Charges from +1 to −1 were calculated, in a supercell of 60 atoms whose images lie 9.6 Å apart. There, at one mean-value k-point, away from Γ, VASP relaxed eleven defect structures with PBEsol, and then, with r²SCAN, the best at each charge that the defect held. A relaxation stops, often at its first step in the second functional, once it is predicted to gain under 4 meV more in the first or 8 meV in the second, and that gain is counted. One that runs out of steps may have up to 50 meV left. The size correction (after Kumagai and Oba) uses a static permittivity of 17 to 129 by axis.", "This Al has no valence electron left to give once the defect's charge is −1, so at +1 the further holes are on the host's atoms, some of which may have formed a new bond. Only the nearest neighbours are listed, so longer bonds may be left out.", "The remaining notes are on the crystal's structure and ground state.", "The gap in r²SCAN is typically 20 to 30% too narrow, by our tests."], "structure": {"cell": {"a": 5.067, "c": 10.419}, "sites": [["Hf", "2a", 0, 0, 0], ["Hf", "4d", 0, 0.5, 0.25], ["Zr", "2b", 0, 0, 0.5], ["O", "8i", 0.2487, 0.2487, 0.0985], ["O", "8i", 0.2498, 0.2498, 0.3478]], "relaxed_in": "r²SCAN", "starting_structure": "an ordered model of a disordered alloy, made by putting other elements into a structure from the Materials Project or the Crystallography Open Database and relaxing it with the learned potential PET-OMat"}, "values": {"host_band_gap_eV": 7.21, "stable_charges": [1, -1], "transition_levels": [{"charges": "+1/-1", "above_valence_band_eV": 2.24, "below_conduction_band_eV": 4.97}]}, "ground_state": {"method": "r²SCAN", "program": "our DFT code", "energy_above_hull_meV_per_atom": 43, "magnetic_order": "none"}, "notes_on_the_results": {"notes": ["VASP then relaxed the perfect cell and three of the defect's structures in DD-RSH-CAM, on the same lattice. The perfect cell's atoms moved by up to 0.02 Å, which gained 0.05 eV, and the defect's structures were given the same moves beforehand. The valence-band top is the perfect cell's highest level, moved by r²SCAN's step from its k-point to the true top. The gap of 7.21 eV is DD-RSH-CAM's by our DFT code on r²SCAN's structure, plus the 0.05 eV by which relaxing widened it at the cell's k-point. These values leave out spin–orbit coupling, which hardly changes the ground state's gap. DD-RSH-CAM's share of exact exchange falls from 100% at short range to 21% at long range, which is the inverse of the crystal's electronic permittivity, and is half way between at 0.3 Å. Where a band edge is made of d levels whose shell isn't full, DD-RSH-CAM's gap can be far too wide: by 1 to 3 eV in the monoxides from MnO to NiO (Liu et al., 2020, J. Phys.: Condens. Matter 32, 015502). In our tests it is 0.7 eV too wide in TiO₂, whose shell is empty, and in LiCoO₂, whose cobalt has no moment, it is 6.5 eV where HSE06 gives 4.2.", "With r²SCAN, VASP also relaxed the states that are stable or nearly so in a larger supercell, of 144 atoms whose images lie 11.9 Å apart, and corrected them likewise. That changed their energies by −0.17 eV at +1, −0.15 eV at 0 and 0.00 eV at −1. DD-RSH-CAM wasn't run in that cell, and its energies at those charges are given the same changes.", "As the Fermi level rises through the gap, the defect's charge goes from +1 to −1. (+1/−1) lies 2.24 eV above the valence-band top and 4.97 eV below the conduction-band bottom. It takes more than one electron at once (negative U), and there the charge 0 lies 0.44 eV higher.", "Counting from the valence-band top, the study from r²SCAN's energies, in HSE06's gap of 6.2 eV, has (+1/−1) at 1.37 eV. That puts (+1/−1) 4.78 eV below HSE06's conduction-band bottom.", "At a charge of −1, it has 4 O at 1.84 Å, where Zr had 8 O at 2.06 to 2.40 Å (of which 4 O are now 2.65 to 2.69 Å away). At a charge of +1, it has 6 O at 1.81 to 2.49 Å, where Zr had 8 O at 2.06 to 2.40 Å (of which 2 O are now 2.85 to 2.91 Å away), and lies 0.6 Å off the site, and one O atom has moved 1.3 Å off its site.", "The defect's own relaxation in DD-RSH-CAM gained 0.07 eV at +1, 0.09 eV at 0 and 0.02 eV at −1.", "The following capture's numbers are only for information, and aren't settled, since one of its two states isn't counted as stable. At a charge of 0 the defect can capture an electron from the conduction-band bottom, which frees 5.41 eV. The atoms then move, by 5.2 amu^½ Å in mass-weighted distance, and give 2.29 eV to phonons, so the emission peaks at 3.12 eV. Of that relaxation, 0.46 eV is the correction for the cell's size, mostly for the ions' polarisation beyond it. The motion and its forces are only those within the cell. By the forces that set off that motion, the phonons' mean energy is 50 meV, and so the Huang–Rhys factor is 46. That makes the band 0.79 eV wide at half its height in the cold, and 0.92 eV at 300 K. The two states' parabolas cross 1.1 eV up, which is the classical barrier to capture without light. Any error in DD-RSH-CAM's gap passes into these energies. This capture is at the level (0/−1), 1.80 eV above the valence-band top and 5.41 eV below the conduction-band bottom. That isn't among the levels above, since the state at a charge of 0 misses being stable by 0.44 eV where it comes nearest. In that state, with one unpaired electron and 72% of the atoms' spin on one O, it has 5 O at 1.82 to 2.15 Å, where Zr had 8 O at 2.06 to 2.40 Å (of which 3 O are now 2.68 to 2.85 Å away), and lies 0.4 Å off the site."]}, "run_times": {"this_property": ["Our DFT code, r²SCAN DFPT permittivity and Born charges with their ground state (12 atoms, 75 k-points, further k-points of its own for the field's response): 15 s on 4 vCPUs (AMD EPYC).", "Our DFT code, RPA@r²SCAN dielectric matrix at one q-point with its ground state (12 atoms, 9 k-points, 1,200 empty bands, 150 eV screening cutoff): 35 s on 16 vCPUs (AMD EPYC).", "Our DFT code, DD-RSH-CAM single point (12 atoms, 75 k-points): 39 s on 16 vCPUs (AMD EPYC).", "Our DFT code, DD-RSH-CAM's screened stand-in single point with band energies (12 atoms, 75 k-points, bands at 6 k-points): 96 s on 16 vCPUs (AMD EPYC).", "Our DFT code, HSE06 single point with band energies (12 atoms, 75 k-points, bands at 6 k-points): 74 s on 16 vCPUs (AMD EPYC).", "Our DFT code, r²SCAN single point with band energies (12 atoms, 147 k-points, bands at 4 k-points): 9 s on 4 vCPUs (AMD EPYC).", "Our DFT code, r²SCAN DFPT Γ-point phonons, permittivity and Born charges with their ground state (12 atoms, 75 k-points, further k-points of its own for the field's response): 20 s on 16 vCPUs (AMD EPYC).", "pydefect, finite-size charge corrections, 15 runs: 2 to 4 s each on 4 vCPUs, summing to 34 s.", "Its runs, timed or not, include those on the perfect crystal, and the semilocal search for the defect's structures."]}}